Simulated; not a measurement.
{"material": "SrSnO₃/SrTiO₃ on KTaO₃(001)", "family": "junctions of perovskite oxides", "design": {"substrate": "KTaO3", "face": "001", "first": "SrSnO3", "second": "SrTiO3"}, "junction": "SrSnO₃/SrTiO₃ on KTaO₃(001)", "structure": "perovskite", "substrate": "KTaO₃", "face": "(001)", "method": {"program": "dft", "version": "0.2.0 for most permittivities and relaxations of superlattices", "settings": "PAW at 520 eV. Each layer is relaxed in r²SCAN as a strained bulk crystal. Its band edges are those of a dielectric-dependent hybrid, which is PBE0 with its share of exact exchange set once to the inverse of the layer's electronic permittivity in r²SCAN. r²SCAN adds the shifts from a finer k-mesh and from spin–orbit coupling. The potentials at the atoms of an r²SCAN superlattice line up the two layers, whose middles are held while the interfaces relax, and the barriers are the mean of its two interfaces'."}, "check_against_measurements": {"summary": "The barrier for holes was compared with five measured junctions (Schafranek et al., 2011; Treske et al., 2015; Baniecki et al., 2017; Kim et al., 2019; Hoffmann et al., 2026), which are too few for a verdict. Two of the five are photoemission values that their authors think 0.3 and 0.4 eV too small, and two more junctions were left out since laboratories disagree. Its mean error was 0.58 eV in a value, more than the measured values' mean size of 0.34 eV, and 0.43 eV in a change between two junctions, which beats predicting no change (0.73 eV) only through one of the five. Two barriers calculated as 1.1 eV were measured as 0.16 and 0.30 eV, and one calculated as −0.54 eV as 0.15 eV. HSE06, which hadn't been chosen beforehand, did better on the same five, with 0.37 eV in a value and 0.16 eV in a change. The barrier for electrons did worse than predicting no change, with a mean error of 1.2 eV on six junctions, whose values were derived from valence offsets and gaps, or from tunnelling fits that their authors call underestimates (Kim et al., 2017 and 2019; Cho et al., 2021). Alloys and the gaps are unchecked.", "properties": {"barrier for holes": {"bar": "missed, with too few cases, an error in a change of 0.43 eV, against a bar of 0.35 and 0.73 for predicting no change, and an error in a value of 0.58 eV, against a bar of 0.17", "least_change_taken_as_resolved": "0.75 eV"}}, "failed": {"barrier for electrons": "an error in a change of 0.83 eV, against a bar of 0.13 and 0.27 for predicting no change"}}, "warnings": "An alloy is one small ordered cell, the interfaces are undoped, and the atoms don't vibrate. Whether a layer could be grown, or would relax its strain, separate or take another structure, is untested. Each bulk layer keeps a centre of inversion, so a ferroelectric is calculated unpolarised. The superlattice's free planes can polarise. In five junctions with a titanate, barring their moves in the plane changed the r²SCAN line-up by up to 0.05 eV. Relaxed in the DFT code's r²SCAN, eleven alloys' lattice constants lay from 0.1% below to 0.8% above the interpolated ones, so an alloy's strains can be out by that much. Two B cations in equal amounts are in rock-salt order, whose gap may be far from a random alloy's. The layers share an AO plane at one interface and a BO₂ plane at the other, and the barriers are the mean of the two. Those planes leave no charge even where the cations' valences differ, so any electron gas is left out.", "definitions": "The barrier for electrons is the second layer's conduction edge less the first's, and that for holes is the first's valence edge less the second's. Of the four methods, the last is the result, and the only one that the check against measurements speaks of. The substrate only sets the lattice in the plane. Strain is positive under tension, against a lattice that in an alloy is interpolated linearly between calculated ones.", "barriers_from_the_first_layer_into_the_second_eV": {"r²SCAN": {"electrons": -0.138, "holes": -0.465}, "HSE06": {"electrons": 0.143, "holes": -0.592}, "dielectric-dependent hybrid": {"electrons": -0.096, "holes": -1.053}, "that hybrid with spin–orbit coupling": {"electrons": -0.103, "holes": -1.055}}, "calculated_alignment": "straddling (type I)", "layers": [{"material": "SrSnO₃", "is_an_ordered_model_of_an_alloy": false, "strains_along_the_cell_vectors_in_the_plane_percent": [-1.4, -1.4], "principal_strains_in_the_plane_percent": [-1.4, -1.4], "strain_along_the_growth_percent": 1.14, "mean_bonds_A": {"Sn–O": 2.05}, "mean_B_O_B_angles_degrees": {"in the plane": 156.6, "across the plane": 160.6}, "electronic_permittivity_r2scan": 3.94, "share_of_exact_exchange": 0.254, "orbitals_of_the_edges_r2scan": {"valence": {"O 2p": 0.992, "Sr 4p": 0.005}, "conduction": {"O 2s": 0.244, "O 2p": 0.196, "Sn 5s": 0.459, "Sr 4s": 0.008, "Sr 5s": 0.093}}, "gap_eV": {"r²SCAN": 2.829, "HSE06": 3.758, "dielectric-dependent hybrid": 4.525, "that hybrid with spin–orbit coupling": 4.53}, "structure_before_relaxing_A": {"symbols": ["O", "O", "O", "O", "O", "O", "O", "O", "O", "O", "O", "O", "Sn", "Sn", "Sn", "Sn", "Sr", "Sr", "Sr", "Sr"], "cell": [[5.643, 0.0, 0.0], [0.0, 5.643, 0.0], [0.0, 0.0, 8.162655]], "positions": [[1.269675, 1.551825, -0.204055], [4.091175, 1.269675, 0.204055], [1.551825, 4.373325, -0.204055], [4.373325, 4.091175, 0.204055], [0.282166, 0.0, 2.040664], [2.539334, 2.8215, 2.040664], [1.269675, 1.551825, 4.285382], [4.091175, 1.269675, 3.877272], [1.551825, 4.373325, 4.285382], [4.373325, 4.091175, 3.877272], [-0.282166, 0.0, 6.121991], [3.103666, 2.8215, 6.121991], [0.0, 0.0, 0.0], [2.8215, 2.8215, 0.0], [0.0, 0.0, 4.081327], [2.8215, 2.8215, 4.081327], [2.8215, 0.0, 2.040664], [0.0, 2.8215, 2.040664], [2.8215, 0.0, 6.121991], [0.0, 2.8215, 6.121991]]}, "structure_after_relaxing_A": {"symbols": ["O", "O", "O", "O", "O", "O", "O", "O", "O", "O", "O", "O", "Sn", "Sn", "Sn", "Sn", "Sr", "Sr", "Sr", "Sr"], "cell": [[5.643, 0.0, 0.0], [0.0, 5.643, 0.0], [0.0, 0.0, 8.186192]], "positions": [[1.186741, 1.63343, 7.92044], [4.008241, 1.18807, 0.265752], [1.634759, 4.45493, 7.92044], [4.456259, 4.00957, 0.265752], [0.343443, 0.062796, 2.046548], [2.478057, 2.884296, 2.046548], [1.186741, 1.63343, 4.358848], [4.008241, 1.18807, 3.827344], [1.634759, 4.45493, 4.358848], [4.456259, 4.00957, 3.827344], [5.299557, -0.062796, 6.139644], [3.164943, 2.758704, 6.139644], [0.0, -0.0, 0.0], [2.8215, 2.8215, 0.0], [0.0, 0.0, 4.093096], [2.8215, 2.8215, 4.093096], [2.849988, -0.152127, 2.046548], [-0.028488, 2.669373, 2.046548], [2.793012, 0.152127, 6.139644], [0.028488, 2.973627, 6.139644]]}}, {"material": "SrTiO₃", "is_an_ordered_model_of_an_alloy": false, "strains_along_the_cell_vectors_in_the_plane_percent": [2.15, 2.15], "principal_strains_in_the_plane_percent": [2.15, 2.15], "strain_along_the_growth_percent": -1.34, "mean_bonds_A": {"Ti–O": 1.976}, "mean_B_O_B_angles_degrees": {"in the plane": 174.3, "across the plane": 171.3}, "electronic_permittivity_r2scan": 5.69, "share_of_exact_exchange": 0.176, "orbitals_of_the_edges_r2scan": {"valence": {"O 2p": 0.998}, "conduction": {"O 2p": 0.008, "Ti 3d": 0.992}}, "gap_eV": {"r²SCAN": 2.226, "HSE06": 3.309, "dielectric-dependent hybrid": 3.376, "that hybrid with spin–orbit coupling": 3.371}, "structure_before_relaxing_A": {"symbols": ["O", "O", "O", "O", "O", "O", "O", "O", "O", "O", "O", "O", "Ti", "Ti", "Ti", "Ti", "Sr", "Sr", "Sr", "Sr"], "cell": [[5.643, 0.0, 0.0], [0.0, 5.643, 0.0], [0.0, 0.0, 7.712735]], "positions": [[1.269675, 1.551825, -0.192821], [4.091175, 1.269675, 0.192821], [1.551825, 4.373325, -0.192821], [4.373325, 4.091175, 0.192821], [0.282146, 0.0, 1.928184], [2.539354, 2.8215, 1.928184], [1.269675, 1.551825, 4.049189], [4.091175, 1.269675, 3.663546], [1.551825, 4.373325, 4.049189], [4.373325, 4.091175, 3.663546], [-0.282146, 0.0, 5.784551], [3.103646, 2.8215, 5.784551], [0.0, 0.0, 0.0], [2.8215, 2.8215, 0.0], [0.0, 0.0, 3.856367], [2.8215, 2.8215, 3.856367], [2.8215, 0.0, 1.928184], [0.0, 2.8215, 1.928184], [2.8215, 0.0, 5.784551], [0.0, 2.8215, 5.784551]]}, "structure_after_relaxing_A": {"symbols": ["O", "O", "O", "O", "O", "O", "O", "O", "O", "O", "O", "O", "Ti", "Ti", "Ti", "Ti", "Sr", "Sr", "Sr", "Sr"], "cell": [[5.643, 0.0, 0.0], [0.0, 5.643, 0.0], [0.0, 0.0, 7.70737]], "positions": [[1.410666, 1.41084, 7.608095], [4.232166, 1.41066, 0.099275], [1.410834, 4.23234, 7.608095], [4.232334, 4.23216, 0.099275], [0.146539, 3e-05, 1.926843], [2.674961, 2.82153, 1.926843], [1.410666, 1.41084, 3.95296], [4.232166, 1.41066, 3.75441], [1.410834, 4.23234, 3.95296], [4.232334, 4.23216, 3.75441], [5.496461, -3e-05, 5.780528], [2.968039, 2.82147, 5.780528], [0.0, 0.0, 0.0], [2.8215, 2.8215, 0.0], [0.0, -0.0, 3.853685], [2.8215, 2.8215, 3.853685], [2.817383, -4.8e-05, 1.926843], [0.004117, 2.821452, 1.926843], [2.825617, 4.8e-05, 5.780528], [-0.004117, 2.821548, 5.780528]]}}], "superlattice": {"thicknesses_A": {"SrSnO₃": 22.5, "SrTiO₃": 25.0}, "atoms_held": [1, 3, 6, 8, 11, 14, 17, 20, 23, 26, 29, 31, 34, 36, 39, 42, 45, 48, 51, 53, 56, 59, 63, 66, 70, 73, 76, 79, 82, 85, 89, 92, 95, 98, 102, 105, 108, 111, 115, 118], "structure_before_relaxing_A": {"symbols": ["O", "O", "O", "O", "O", "O", "O", "O", "O", "O", "O", "O", "O", "O", "O", "O", "O", "O", "O", "O", "O", "O", "O", "O", "O", "O", "O", "O", "O", "O", "O", "O", "O", "Sn", "Sn", "Sn", "Sn", "Sn", "Sn", "Sn", "Sn", "Sn", "Sn", "Sn", "Sr", "Sr", "Sr", "Sr", "Sr", "Sr", "Sr", "Sr", "Sr", "Sr", "Sr", "O", "O", "O", "O", "O", "O", "O", "O", "O", "O", "O", "O", "O", "O", "O", "O", "O", "O", "O", "O", "O", "O", "O", "O", "O", "O", "O", "O", "O", "O", "O", "O", "O", "O", "O", "O", "O", "O", "O", "Ti", "Ti", "Ti", "Ti", "Ti", "Ti", "Ti", "Ti", "Ti", "Ti", "Ti", "Ti", "Ti", "Sr", "Sr", "Sr", "Sr", "Sr", "Sr", "Sr", "Sr", "Sr", "Sr", "Sr", "Sr", "Sr"], "cell": [[5.643, 0.0, 0.0], [0.0, 5.643, 0.0], [0.0, 0.0, 47.56098]], "positions": [[1.186741, 1.63343, 47.295229], [1.186741, 1.63343, 7.92044], [1.186741, 1.63343, 16.106632], [4.008241, 1.18807, 8.451944], [4.008241, 1.18807, 16.638136], [1.634759, 4.45493, 47.295229], [1.634759, 4.45493, 7.92044], [1.634759, 4.45493, 16.106632], [4.456259, 4.00957, 8.451944], [4.456259, 4.00957, 16.638136], [0.343443, 0.062796, 2.046548], [0.343443, 0.062796, 10.23274], [0.343443, 0.062796, 18.418932], [2.478057, 2.884296, 2.046548], [2.478057, 2.884296, 10.23274], [2.478057, 2.884296, 18.418932], [1.186741, 1.63343, 4.358848], [1.186741, 1.63343, 12.54504], [1.186741, 1.63343, 20.731232], [4.008241, 1.18807, 3.827344], [4.008241, 1.18807, 12.013536], [4.008241, 1.18807, 20.199728], [1.634759, 4.45493, 4.358848], [1.634759, 4.45493, 12.54504], [1.634759, 4.45493, 20.731232], [4.456259, 4.00957, 3.827344], [4.456259, 4.00957, 12.013536], [4.456259, 4.00957, 20.199728], [5.299557, 5.580204, 6.139644], [5.299557, 5.580204, 14.325836], [3.164943, 2.758704, 6.139644], [3.164943, 2.758704, 14.325836], [3.164943, 2.758704, 22.512028], [-0.0, -0.0, 0.0], [-0.0, -0.0, 8.186192], [-0.0, -0.0, 16.372384], [2.8215, 2.8215, 8.186192], [2.8215, 2.8215, 16.372384], [-0.0, -0.0, 4.093096], [-0.0, -0.0, 12.279288], [-0.0, -0.0, 20.46548], [2.8215, 2.8215, 4.093096], [2.8215, 2.8215, 12.279288], [2.8215, 2.8215, 20.46548], [2.849988, 5.490873, 2.046548], [2.849988, 5.490873, 10.23274], [2.849988, 5.490873, 18.418932], [5.614512, 2.669373, 2.046548], [5.614512, 2.669373, 10.23274], [5.614512, 2.669373, 18.418932], [2.793012, 0.152127, 6.139644], [2.793012, 0.152127, 14.325836], [0.028488, 2.973627, 6.139644], [0.028488, 2.973627, 14.325836], [0.028488, 2.973627, 22.512028], [1.410666, 1.41084, 24.339595], [1.410666, 1.41084, 32.046965], [1.410666, 1.41084, 39.754335], [4.232166, 1.41066, 24.538145], [4.232166, 1.41066, 32.245515], [4.232166, 1.41066, 39.952885], [4.232166, 1.41066, 0.099275], [1.410834, 4.23234, 24.339595], [1.410834, 4.23234, 32.046965], [1.410834, 4.23234, 39.754335], [4.232334, 4.23216, 24.538145], [4.232334, 4.23216, 32.245515], [4.232334, 4.23216, 39.952885], [4.232334, 4.23216, 0.099275], [0.146539, 3e-05, 26.365713], [0.146539, 3e-05, 34.073083], [0.146539, 3e-05, 41.780453], [2.674961, 2.82153, 26.365713], [2.674961, 2.82153, 34.073083], [2.674961, 2.82153, 41.780453], [1.410666, 1.41084, 28.39183], [1.410666, 1.41084, 36.0992], [1.410666, 1.41084, 43.80657], [4.232166, 1.41066, 28.19328], [4.232166, 1.41066, 35.90065], [4.232166, 1.41066, 43.60802], [1.410834, 4.23234, 28.39183], [1.410834, 4.23234, 36.0992], [1.410834, 4.23234, 43.80657], [4.232334, 4.23216, 28.19328], [4.232334, 4.23216, 35.90065], [4.232334, 4.23216, 43.60802], [5.496461, 5.64297, 22.512028], [5.496461, 5.64297, 30.219398], [5.496461, 5.64297, 37.926768], [5.496461, 5.64297, 45.634138], [2.968039, 2.82147, 30.219398], [2.968039, 2.82147, 37.926768], [2.968039, 2.82147, 45.634138], [-0.0, -0.0, 24.43887], [-0.0, -0.0, 32.14624], [-0.0, -0.0, 39.85361], [2.8215, 2.8215, 24.43887], [2.8215, 2.8215, 32.14624], [2.8215, 2.8215, 39.85361], [2.8215, 2.8215, -0.0], [-0.0, -0.0, 28.292555], [-0.0, -0.0, 35.999925], [-0.0, -0.0, 43.707295], [2.8215, 2.8215, 28.292555], [2.8215, 2.8215, 35.999925], [2.8215, 2.8215, 43.707295], [2.817383, 5.642952, 26.365713], [2.817383, 5.642952, 34.073083], [2.817383, 5.642952, 41.780453], [0.004117, 2.821452, 26.365713], [0.004117, 2.821452, 34.073083], [0.004117, 2.821452, 41.780453], [2.825617, 4.8e-05, 22.512028], [2.825617, 4.8e-05, 30.219398], [2.825617, 4.8e-05, 37.926768], [2.825617, 4.8e-05, 45.634138], [5.638883, 2.821548, 30.219398], [5.638883, 2.821548, 37.926768], [5.638883, 2.821548, 45.634138]]}, "structure_after_relaxing_A": {"symbols": ["O", "O", "O", "O", "O", "O", "O", "O", "O", "O", "O", "O", "O", "O", "O", "O", "O", "O", "O", "O", "O", "O", "O", "O", "O", "O", "O", "O", "O", "O", "O", "O", "O", "Sn", "Sn", "Sn", "Sn", "Sn", "Sn", "Sn", "Sn", "Sn", "Sn", "Sn", "Sr", "Sr", "Sr", "Sr", "Sr", "Sr", "Sr", "Sr", "Sr", "Sr", "Sr", "O", "O", "O", "O", "O", "O", "O", "O", "O", "O", "O", "O", "O", "O", "O", "O", "O", "O", "O", "O", "O", "O", "O", "O", "O", "O", "O", "O", "O", "O", "O", "O", "O", "O", "O", "O", "O", "O", "O", "Ti", "Ti", "Ti", "Ti", "Ti", "Ti", "Ti", "Ti", "Ti", "Ti", "Ti", "Ti", "Ti", "Sr", "Sr", "Sr", "Sr", "Sr", "Sr", "Sr", "Sr", "Sr", "Sr", "Sr", "Sr", "Sr"], "cell": [[5.643, 0.0, 0.0], [0.0, 5.643, 0.0], [0.0, 0.0, 47.56098]], "positions": [[1.538192, 1.335048, 47.435554], [1.186741, 1.63343, 7.92044], [1.184363, 1.634385, 16.112776], [4.008241, 1.18807, 8.451944], [4.003988, 1.181768, 16.635483], [1.360795, 4.091682, 47.426143], [1.634759, 4.45493, 7.92044], [1.637499, 4.45585, 16.111531], [4.456259, 4.00957, 8.451944], [4.46115, 4.00308, 16.634864], [0.303174, 0.024098, 2.071896], [0.343443, 0.062796, 10.23274], [0.326405, 0.054072, 18.419226], [2.556264, 2.836642, 2.019307], [2.478057, 2.884296, 10.23274], [2.496432, 2.879023, 18.419374], [1.167775, 1.664603, 4.317371], [1.186741, 1.63343, 12.54504], [1.150969, 1.662418, 20.702093], [3.98401, 1.173715, 3.851599], [4.008241, 1.18807, 12.013536], [3.985212, 1.15623, 20.249124], [1.650803, 4.481235, 4.317689], [1.634759, 4.45493, 12.54504], [1.671706, 4.482949, 20.706965], [4.477358, 3.998458, 3.846474], [4.456259, 4.00957, 12.013536], [4.481675, 3.977331, 20.254878], [5.309787, 5.586287, 6.142464], [5.299557, 5.580204, 14.325836], [3.15213, 2.765222, 6.136506], [3.164943, 2.758704, 14.325836], [3.072453, 2.761439, 22.518209], [0.005615, -0.031878, 0.061062], [0.0, 0.0, 8.186192], [-0.001745, -0.001777, 16.371798], [2.8215, 2.8215, 8.186192], [2.823673, 2.819993, 16.371865], [-0.008568, 0.015295, 4.10438], [0.0, 0.0, 12.279288], [0.010279, -0.008371, 20.466141], [2.827998, 2.83527, 4.082983], [2.8215, 2.8215, 12.279288], [2.812956, 2.812457, 20.466352], [2.829805, 5.584887, 2.007123], [2.849988, 5.490873, 10.23274], [2.847491, 5.490225, 18.428014], [5.647897, 2.772606, 2.007792], [5.614512, 2.669373, 10.23274], [5.617336, 2.668693, 18.428513], [2.792602, 0.155196, 6.133097], [2.793012, 0.152127, 14.325836], [0.026954, 2.975141, 6.134181], [0.028488, 2.973627, 14.325836], [0.000944, 2.93675, 22.55446], [1.381851, 1.397292, 24.317352], [1.410666, 1.41084, 32.046965], [1.393009, 1.375871, 39.747006], [4.250108, 1.386858, 24.597344], [4.232166, 1.41066, 32.245515], [4.238028, 1.360002, 39.967212], [4.276853, 1.498721, 0.238827], [1.443821, 4.216081, 24.306192], [1.410834, 4.23234, 32.046965], [1.427255, 4.19969, 39.745191], [4.21774, 4.213705, 24.583756], [4.232334, 4.23216, 32.245515], [4.230175, 4.183782, 39.966268], [4.128692, 4.253116, 0.228959], [0.201702, -0.038429, 26.365365], [0.146539, 3e-05, 34.073083], [0.179912, -0.010751, 41.786123], [2.662762, 2.803148, 26.365231], [2.674961, 2.82153, 34.073083], [2.644079, 2.81512, 41.784987], [1.472406, 1.39957, 28.405924], [1.410666, 1.41084, 36.0992], [1.465495, 1.398246, 43.84194], [4.302799, 1.428214, 28.172898], [4.232166, 1.41066, 35.90065], [4.25041, 1.460876, 43.566071], [1.423945, 4.194108, 28.415329], [1.410834, 4.23234, 36.0992], [1.363826, 4.220392, 43.84809], [4.238094, 4.277818, 28.185382], [4.232334, 4.23216, 35.90065], [4.218486, 4.276198, 43.574163], [5.397142, 5.595904, 22.518384], [5.510663, 5.64697, 30.220004], [5.496461, 5.64297, 37.926768], [5.406396, 5.685191, 45.610363], [2.999519, 2.817053, 30.221723], [2.968039, 2.82147, 37.926768], [3.041915, 2.835233, 45.655979], [-0.018198, 0.142904, 24.439289], [0.0, 0.0, 32.14624], [0.003549, 0.08953, 39.852113], [2.824339, 2.965352, 24.436593], [2.8215, 2.8215, 32.14624], [2.819926, 2.912998, 39.866413], [2.818653, 2.780776, 0.068459], [-0.110788, 0.027475, 28.279633], [0.0, 0.0, 35.999925], [-0.005459, -0.136261, 43.699843], [2.704468, 2.844771, 28.300761], [2.8215, 2.8215, 35.999925], [2.840234, 2.6849, 43.732786], [2.775852, 5.715323, 26.382584], [2.817383, 5.642952, 34.073083], [2.815773, 5.633679, 41.7748], [-0.031033, 2.897445, 26.37572], [0.004117, 2.821452, 34.073083], [0.013024, 2.807501, 41.77318], [2.818363, 0.11637, 22.55755], [2.789983, 0.004522, 30.237695], [2.825617, 4.8e-05, 37.926768], [2.818736, -0.111441, 45.622671], [5.601165, 2.82665, 30.231186], [5.638883, 2.821548, 37.926768], [5.652539, 2.722953, 45.620573]]}}, "run_times": ["r²SCAN relaxation of a strained layer in the DFT code, 4 runs (20 atoms): 23 to 55 s each on 16 vCPUs (AMD EPYC, Intel Xeon).", "r²SCAN bands and permittivity of a strained layer in the DFT code, 2 runs (20 atoms): 62 to 100 s each on 16 vCPUs (AMD EPYC, Intel Xeon).", "r²SCAN, HSE06, dielectric-dependent hybrid and spin–orbit levels of a strained layer in the DFT code, 2 runs (20 atoms): 91 to 100 s each on 16 vCPUs (AMD EPYC).", "r²SCAN relaxation of the superlattice (120 atoms): 403 s on 16 vCPUs (Intel Xeon)."]}